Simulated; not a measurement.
{"formula": "Cu3VTe2Se2", "space_group": "Cmm2", "property": "effective masses", "method": {"name": "r²SCAN without spin–orbit coupling or phonons, as the bare bands' conductivity masses, averaged over each edge's carriers at 300 K", "program": "The DFT code and BoltzTraP2 26.3.1"}, "notes": ["A carrier's mass is the harmonic mean over directions.", "The distance to the next band is the least at one k-point, among the states within 0.1 eV of the edge.", "Spin–orbit coupling on its heavy atoms can change the masses markedly.", "Coordinates of k are in the reciprocal axes of the conventional cell.", "The remaining notes are on the crystal's structure and ground state.", "r²SCAN puts Cu's and Ag's filled d levels too high, so such a compound's gap is typically 0.6 to 1.1 eV too narrow, and can close."], "caution": "Some of these results are doubtful; see the notes after them.", "values": {"electron_mass_mₑ": 2.0, "electron_masses_by_direction_mₑ": {"along a": 1.6, "along b": 2.0, "along c": 2.8}, "electron_density_of_states_mass_mₑ": 2.6, "effective_density_of_conduction_states_at_300_K_per_cm3": 1.1e+20, "conduction_bottom_at": "zone-boundary point k = (0, 0, 0.5)", "distance_to_the_next_conduction_band_eV": 0.02, "hole_mass_mₑ": 0.53, "hole_masses_by_direction_mₑ": {"along a": 0.42, "along c": 0.49, "along b": 0.82}, "hole_density_of_states_mass_mₑ": 0.53, "effective_density_of_valence_states_at_300_K_per_cm3": 9.6e+18, "valence_top_at": "zone-boundary point k = (0, 1, 0.5)", "distance_to_the_next_valence_band_eV": 0.02}, "structure": {"cell": {"a": 8.005, "b": 8.27, "c": 5.734}, "sites": [["Cu", "2a", 0, 0, 0], ["Cu", "4c", 0.25, 0.25, 0.4843], ["V", "2a", 0, 0, 0.4897], ["Te", "4d", 0.2613, 0, 0.7469], ["Se", "4e", 0, 0.2317, 0.2541]], "relaxed_in": "r²SCAN", "starting_structure": "a calculated one from the Materials Project"}, "ground_state": {"method": "r²SCAN", "program": "dft", "energy_above_hull_meV_per_atom": 2, "magnetic_order": "none"}, "notes_on_the_results": {"notes": ["HSE06 puts the conduction bottom at zone-boundary point k = (0.5, 0.5, 0.5), so the electrons' masses may differ from these.", "The gap of these bands, 0.70 eV, is well under HSE06's with spin–orbit coupling, 1.18, so their edges may be other states than the real ones, or have other shapes."], "on_the_method": {"known_error": "These bands' gap is far from HSE06's, which our tests don't cover, and a light band's mass can then be off by a factor of two or more."}}, "run_times": {"this_property": ["r²SCAN single point with band energies, 2 runs (8 atoms, 128 k-points, bands at 54 k-points): 31 to 35 s each on 4 vCPUs (AMD EPYC).", "r²SCAN single point with band energies, 4 runs (8 atoms, 128 k-points): from 16 s to 22 s (both of those: bands at 320 k-points) on 16 vCPUs (AMD EPYC), summing to 75 s.", "BoltzTraP2, band interpolation and Boltzmann transport (8 atoms, 6 bands, 609 irreducible k-points): 25 s on 4 vCPUs (Intel Xeon).", "Together these used 26 vCPU-minutes."]}}